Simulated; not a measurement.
{"subject": "SiGe with Sn on 1.56% of the Si sites (3.7×10²⁰ cm⁻³)", "series": ["Dopants on 1.56% of the Si sites of SiGe (3.7×10²⁰ cm⁻³)", "Sn on Si in SiGe"], "host": {"name": "SiGe", "space_group": "F-43m", "conventional_vectors_ang": {"a": [5.547, 0.0, 0.0], "b": [0.0, 5.547, 0.0], "c": [0.0, 0.0, 5.547]}, "about": "Its lattice was relaxed beforehand in our DFT code, with r²SCAN. It's an ordered model of an alloy whose real crystals are usually disordered.", "conduction_edge_at": "0.83 of the way from Γ to X", "valence_edge_at": "Γ"}, "cell": {"about": "One neutral dopant in a periodic cell with the undoped lattice, so the dopants form an ordered array, all of them substitutional, with no pairs, clusters or compensating defects. It doesn't show whether so much can be dissolved, or how much of it would be active in a real sample. In particular, one neutral dopant can't form a negative DX centre by taking another's electron.", "formula": "Ge64Si63Sn", "nearest_dopants_apart_ang": 15.7, "vectors_ang": [[0.0, 11.094, 11.094], [11.094, 0.0, 11.094], [11.094, 11.094, 0.0]]}, "structure": {"method": "r²SCAN in VASP 6.6.1 (our patched build), on a k-mesh of 3×3×3, through Γ, with our own optimiser. PBEsol first relaxed 6 starts with no symmetry in a cell of 64 atoms: the dopant on its site, with its neighbours moved out or in, with a bond broken in either of two ways, and shaken. r²SCAN then relaxed the lowest few there, each with the symmetry that it nearly had, and the best once more with no symmetry and a bond stretched. The lowest, and up to three others that might be lower at this concentration, were then relaxed in this cell. A form with less symmetry is taken only if it's lower by about 0.03 eV. In r²SCAN, a dopant whose valence differs from the replaced atom's began with a moment, and unless one is given lost it, or was lower without it. A hybrid's own relaxation, which wasn't run, might trap a carrier that this leaves free.", "site": "Si site, beside 4 Ge", "point_group": "-43m", "keeps_the_site's_symmetry": true, "dopant's_move_ang": 0.0, "bonds_ang": ["Ge 2.567", "Ge 2.567", "Ge 2.567", "Ge 2.567"], "the_replaced_atom's_bonds_ang": ["Ge 2.402", "Ge 2.402", "Ge 2.402", "Ge 2.402"], "atoms_near_the_dopant_ang": ["Sn 0.000 0.000 0.000", "Ge 1.482 -1.482 1.482", "Ge 1.482 1.482 -1.482", "Ge -1.482 -1.482 -1.482", "Ge -1.482 1.482 1.482", "Si 2.800 2.800 -0.003", "Si -2.800 -2.800 -0.003", "Si 2.800 -0.003 2.800", "Si 0.003 -2.800 2.800", "Si -2.800 -0.003 -2.800", "Si 0.003 2.800 -2.800", "Si -0.003 2.800 2.800", "Si -2.800 0.003 2.800", "Si -2.800 2.800 0.003", "Si -0.003 -2.800 -2.800", "Si 2.800 0.003 -2.800", "Si 2.800 -2.800 0.003"]}, "lattice_strain": {"method": "r²SCAN in VASP 6.6.1 (our patched build): the doped cell's stress, less the undoped cell's and corrected for the plane waves' cutoff and the forces left on its atoms, over the host's stiffness. This is the strain that would free the cell, to first order, averaged over the dopant's orientations. It includes the free carriers' own effect. The bands below are at the undoped lattice, and the gap's further change is the undoped host's under this strain, in r²SCAN.", "known_error": "Against measured lattices, for 17 dopants in Si, Ge, diamond, GaAs, GaSb and two oxides, the median error in the strain over the dopants' density was 0.25 Å³, or 9%, with every sign right, which passed our check. In those oxides, Nb's in SrTiO₃ was 1% too large, and Sn's in In₂O₃ 37% too small. It has no layered host.", "mean_linear_strain_percent": 0.152, "linear_strain_over_the_dopants'_density_ang3": 4.15, "gap's_further_change_eV": 0.007}, "bands": {"method": "Each method is a self-consistent run in VASP 6.6.1 (our patched build) on the structure above, with a Gaussian smearing of 0.08 eV and no spin–orbit coupling. Our own script unfolds its orbitals by projecting them on the host's Bloch states. A doped cell's band edge is where most of the weight of the host's edge state has gone, so the dopant's own states may lie in the gap beyond it. Where the dopant splits degenerate states, an edge or valley is the mean of those that fold onto one k-point of the cell. Changes are from the same cell with no dopant, and an edge's own shift is against the mean potential at the cores of the host's atoms beyond the dopant's neighbours. A share on an atom is that of the weight within all the atoms' spheres. Carriers count as free where over half of their orbital (or 35%, if that gives a whole number of them) lies on the host's few states nearest the edge, or nearly all on its nearest dozen, and the edge itself holds some. Two filled orbitals that share one such state evenly count as one. The plane waves reach 330 eV, with the PAW files Ge_GW, Si_GW and Sn_d. The array folds host states near the conduction edge onto each other, and the dopant's self-consistent potential mixes them. The scattering potential is the root-mean-square matrix element between those that first become nearly level, about 0.04 eV from the edge and 0.57 Å⁻¹ apart, times the cell's volume. Where a second band is nearly level at the same wavevector, the mean includes the element with it too, which may be zero by symmetry. In the Born approximation the rate of scattering between them goes as its square. It isn't a mobility, and says nothing of scattering between other states. It's left out where the dopant mixes them strongly with further levels.", "known_error": "For 11 isovalent dopants in tetrahedral hosts and In₂O₃, HSE06's change of gap, with the lattice free, always had the measured sign, and a median error of 0.02 eV, or 18% (15 to 34% in the meta-GGAs). It missed our check on the differences between one host's dopants. In our tests on F in ZnO and Al in Si, a cutoff of 620 eV with finer grids moved the meta-GGAs' change of gap, Fermi level and mass by at most 1%. For Al in 54 atoms of Si, a finer k-mesh moved HSE06's by 3%, 1% and under 1%. The array's shape matters. For 147 dopants in two shapes of cell, scaled to one concentration, r²SCAN's change of gap differed by a median of 0.012 eV (28% of it), and for one in ten by over 0.04 eV, or more than its own size.", "HSE06, a screened hybrid": {"k_mesh": "2×2×2, through Γ", "spin": "It was run without spin.", "outcome": "It gives no free carriers.", "undoped_gap_eV": 1.092, "gap_change_eV": -0.019, "conduction_edge": {"shift_eV": 0.0, "weight_kept_percent": 99, "on_the_dopant_percent": 0.9}, "valence_edge": {"shift_eV": 0.019, "weight_kept_percent": 99, "on_the_dopant_percent": 1.9}, "gap_between_the_cell's_filled_and_empty_bands_at_the_k_points_run_eV": 1.074, "next_valleys": [{"band": "conduction", "at": "L", "from_the_edge_when_undoped_eV": 0.427, "change_eV": 0.0}], "conduction_band_at_the_level_that_one_electron_for_each_dopant_would_reach": {"slope_over_the_undoped_band's": 1.0, "at_each_pair_of_k_points": [1.0, 1.0], "with_only_the_seven_nearest_put_down_to_the_array": 1.0, "with_the_array's_own_slowing": 1.0, "weight_kept_percent": 99, "on_the_dopant_percent": 0.9, "mostly_in_its_shell": "p", "on_the_replaced_atom_when_undoped_percent": 0.7}, "scattering_potential_for_electrons_eV_ang3": 18.0}, "r²SCAN, a meta-GGA": {"k_mesh": "5×5×5, through Γ", "spin": "It was run without spin.", "outcome": "It gives no free carriers.", "undoped_gap_eV": 0.774, "gap_change_eV": -0.017, "conduction_edge": {"shift_eV": 0.001, "weight_kept_percent": 99, "on_the_dopant_percent": 0.9}, "valence_edge": {"shift_eV": 0.018, "weight_kept_percent": 99, "on_the_dopant_percent": 1.8}, "gap_between_the_cell's_filled_and_empty_bands_at_the_k_points_run_eV": 0.756, "next_valleys": [{"band": "conduction", "at": "L", "from_the_edge_when_undoped_eV": 0.421, "change_eV": -0.003}], "conduction_band_at_the_level_that_one_electron_for_each_dopant_would_reach": {"slope_over_the_undoped_band's": 1.0, "at_each_pair_of_k_points": [1.0, 1.0], "with_only_the_seven_nearest_put_down_to_the_array": 1.0, "with_the_array's_own_slowing": 1.0, "weight_kept_percent": 99, "on_the_dopant_percent": 0.8, "mostly_in_its_shell": "p", "on_the_replaced_atom_when_undoped_percent": 0.7}, "scattering_potential_for_electrons_eV_ang3": 22.0}, "TASK, a meta-GGA made for band gaps": {"k_mesh": "5×5×5, through Γ", "spin": "It was run without spin.", "outcome": "It gives no free carriers.", "undoped_gap_eV": 1.105, "gap_change_eV": -0.019, "conduction_edge": {"shift_eV": 0.0, "weight_kept_percent": 98, "on_the_dopant_percent": 0.8}, "valence_edge": {"shift_eV": 0.019, "weight_kept_percent": 99, "on_the_dopant_percent": 1.8}, "gap_between_the_cell's_filled_and_empty_bands_at_the_k_points_run_eV": 1.086, "next_valleys": [{"band": "conduction", "at": "L", "from_the_edge_when_undoped_eV": 0.541, "change_eV": 0.015}], "conduction_band_at_the_level_that_one_electron_for_each_dopant_would_reach": {"slope_over_the_undoped_band's": 1.0, "at_each_pair_of_k_points": [1.0, 1.0], "with_only_the_seven_nearest_put_down_to_the_array": 1.0, "with_the_array's_own_slowing": 1.0, "weight_kept_percent": 99, "on_the_dopant_percent": 0.8, "mostly_in_its_shell": "p", "on_the_replaced_atom_when_undoped_percent": 0.7}, "scattering_potential_for_electrons_eV_ang3": 32.0}, "LAK, a meta-GGA made for gaps and bonding": {"k_mesh": "5×5×5, through Γ", "spin": "It was run without spin.", "outcome": "It gives no free carriers.", "undoped_gap_eV": 1.111, "gap_change_eV": -0.022, "conduction_edge": {"shift_eV": 0.0, "weight_kept_percent": 99, "on_the_dopant_percent": 0.9}, "valence_edge": {"shift_eV": 0.022, "weight_kept_percent": 98, "on_the_dopant_percent": 2.1}, "gap_between_the_cell's_filled_and_empty_bands_at_the_k_points_run_eV": 1.089, "next_valleys": [{"band": "conduction", "at": "L", "from_the_edge_when_undoped_eV": 0.451, "change_eV": -0.007}], "conduction_band_at_the_level_that_one_electron_for_each_dopant_would_reach": {"slope_over_the_undoped_band's": 1.0, "at_each_pair_of_k_points": [1.0, 1.0], "with_only_the_seven_nearest_put_down_to_the_array": 1.0, "with_the_array's_own_slowing": 1.0, "weight_kept_percent": 99, "on_the_dopant_percent": 0.8, "mostly_in_its_shell": "p", "on_the_replaced_atom_when_undoped_percent": 0.7}, "scattering_potential_for_electrons_eV_ang3": 21.0}, "agreement": "The methods agree on the number of free carriers. At the undoped lattice the gap narrows in HSE06, r²SCAN, TASK and LAK."}, "run_times": ["PBEsol relaxation of a doped cell in VASP, 6 runs (64 atoms): 158 to 366 s each on 8 vCPUs (AMD EPYC, Intel Xeon).", "r²SCAN relaxation of a doped cell in VASP (64 atoms): 230 s on 16 vCPUs (AMD EPYC).", "r²SCAN relaxation of a doped cell in VASP, 2 runs (64 to 128 atoms): 1,017 to 1,050 s each on 32 vCPUs (AMD EPYC).", "r²SCAN stress of the doped cell in VASP (128 atoms): 1,582 s on 32 vCPUs (AMD EPYC).", "r²SCAN stress of the undoped cell in VASP (128 atoms): 1,662 s on 32 vCPUs (AMD EPYC).", "r²SCAN bands of the doped cell in VASP (128 atoms): 1,450 s on 32 vCPUs (AMD EPYC).", "r²SCAN bands of the undoped cell in VASP (128 atoms): 1,209 s on 32 vCPUs (AMD EPYC).", "TASK bands of the doped cell in VASP (128 atoms): 1,773 s on 32 vCPUs (AMD EPYC).", "TASK bands of the undoped cell in VASP (128 atoms): 1,168 s on 32 vCPUs (AMD EPYC).", "LAK bands of the doped cell in VASP (128 atoms): 3,319 s on 32 vCPUs (Intel Xeon).", "LAK bands of the undoped cell in VASP (128 atoms): 1,206 s on 32 vCPUs (AMD EPYC).", "HSE06 bands of the doped cell in VASP (128 atoms): 9,233 s on 32 vCPUs (AMD EPYC).", "HSE06 bands of the undoped cell in VASP (128 atoms): 9,021 s on 32 vCPUs (Intel Xeon)."]}